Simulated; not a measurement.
{"case": "Ga in place of Si at the interface of SiO₂ on Si(001), model with a dimer", "method": "The results below are calculated by density functional theory, and not measured. Each follows the name of its functional. The learned potential PET-MAD relaxed 271 starting structures. From its lowest and displacements of the best, r²SCAN in our DFT code (PAW, 500 eV, Gaussian smearing of 0.1 eV) relaxed 31 to 0.02 eV/Å on a shifted 3×3 k-mesh, and gave the listed sites' values on 6×6. The slab has a dipole correction. Its two ends are held, at the distance that PET-MAD's relaxation or else the clean cell gave, unless r²SCAN's stress across it was over 0.3 GPa and so reset that. HSE06, also in our DFT code, ran on the whole cell at r²SCAN's structures. Its value is its difference from r²SCAN on 3×3, added to r²SCAN's. Taking that on 2×2 instead moves the energies and shifts that are given by up to 0.04 eV. For 1 of HSE06's sites our DFT code warned that a state with a gap or unpaired electrons might lie lower, which wasn't pursued. For the lower density, only each region's lowest site, and any undistorted rival of a distorted one, were relaxed again by r²SCAN in a wider cell, with spin where they had it and values on 2×2. The meshes leave a change of under about 0.03 eV between the densities unresolved. A site has spin only where a moment is given. Nothing has spin–orbit coupling.", "check_against_measurements": "This method failed its check against measurements: at Si/SiO₂, r²SCAN missed six segregation energies from silicon's interior by 0.46 eV (root mean square), binding all five donors and acceptors 0.4 to 0.5 eV too weakly, and HSE06 did no better. Four energies that involve the oxide's interior put the dopant 2.5 to 4.6 eV too high there, and five potential steps missed measured changes in the band offset, mostly at unknown densities of dopant, by 1.06 eV, against 0.64 eV for guessing no change. No measurement tested the offsets themselves, which site is lowest, or any interface but SiO₂ on Si and on SiC.", "numerical_checks": "In 13 cases at insulators, r²SCAN single points in VASP came within 0.06 eV of our DFT code's for one segregation energy each and any shift, and a finer k-mesh moved those by up to 0.03 eV. A longer search found one lower site for that energy, of N by 0.18 eV, and a form of Se in Si that only a dense sheet can take.", "limits": "This is one ordered interface at 0 K, with one dopant atom in each cell. It has no steps, dislocations, vacancies, clusters or second phases, which can dominate a real sample, and nothing tests whether so much of the dopant would dissolve.", "interface": "Calculated figures here are r²SCAN's, unless another method is named. The slab has 29 Å of Si(001), at r²SCAN's lattice constant (a = 5.444 Å), under 14 Å of SiO₂. The oxide is one small network of SiO₄ tetrahedra, of about 2.2 g/cm³ on average, which stands in for the glass but repeats with the cell. The middle of its widest cage is about 2.9 Å from the nearest atom. No bond dangles, and hydrogen closes both outer faces. The cell has four Si atoms that bond both to O and to the semiconductor, with which they are counted. They lie in one plane, and of them two have one O neighbour and two have two O neighbours. One O atom bridges two of them. Two of them form a dimer. It is from 288 networks that were annealed by switching bonds under a model of springs. Of the denser ones with this bonding, the learned potential PET-MAD picked and annealed four of low energy, and r²SCAN's energies chose among those. A real interface has many local structures, and this is only one. It was relaxed in r²SCAN with its top free, and its outer atoms at both ends are held from then on. Two dozen coolings of 3 ps with PET-MAD, which began at 700 to 1900 K, all returned to it.", "definitions": "The segregation energy is that of the cell with Ga on the lowest site found at the interface, less that with it on the lowest found in one side's interior, both in place of Si. It is negative where the dopant prefers the interface, which reaches from about 3.9 Å under the boundary to 4.0 Å over it. The boundary is the height at which Si, below, meets SiO₂. The energies in sites count from that lowest site at the interface. Every cell is neutral and has one dopant, so in an interior too the dopants form a sheet. Its carriers can pass to the other side, 1 to 2 nm away, so that reference isn't a bulk crystal's at a set Fermi level. The shift, or potential step, is the rise that the dopant gives to the bands of SiO₂ against those of Si, from the electrostatic potential at each side's deep atoms. Ga was also tried in place of O or as an interstitial, with DFT only where the potential put that near the lowest. Sites that replace different atoms are compared at the chemical potentials that the crystals Si and SiO₂ set, which is the oxygen-poor limit, with silica or germania in the quartz form.", "warnings": ["Some of these results are doubtful; see the notes after them."], "dopant_density_in_1e14_per_cm2": 1.69, "segregation_energy_eV": {"from the interior of Si": {"r2SCAN": -0.05, "HSE06": -0.09}, "from the interior of SiO₂": {"r2SCAN": null, "HSE06": null}}, "potential_step_eV": {"r2SCAN": 0.43, "HSE06": 0.4}, "lowest_site_at_the_interface": {"relaxed_in": "r2SCAN", "place": "the third atomic layer of Si", "sort": "in place of Si", "height_over_the_boundary_A": -3.1, "neighbours": "4 Si at 2.37 to 2.44 Å", "replaces_atom": 12}, "partition_energy_eV": {"inside SiO₂ less inside Si": {"r2SCAN": null, "HSE06": null}}, "at_a_lower_density_in_r2SCAN": {"dopant_density_in_1e14_per_cm2": 0.42, "segregation_energy_eV": {"from the interior of Si": -0.06, "from the interior of SiO₂": null}, "potential_step_eV": 0.28, "neighbours_at_the_interface": "4 Si at 2.38 to 2.41 Å"}, "sites": [{"relaxed_in": "r2SCAN", "place": "the interior of Si", "sort": "in place of Si", "height_over_the_boundary_A": -12.8, "neighbours": "4 Si at 2.38 Å", "replaces_atom": 40, "counts_as_the_interface": false, "energy_eV": {"r2SCAN": 0.05, "HSE06": 0.09}}, {"relaxed_in": "r2SCAN", "place": "the sixth atomic layer of Si", "sort": "in place of Si", "height_over_the_boundary_A": -7.3, "neighbours": "4 Si at 2.38 to 2.39 Å", "replaces_atom": 23, "counts_as_the_interface": false, "energy_eV": {"r2SCAN": 0.04}, "raises_the_upper_ends_levels_against_the_lowers_by_eV": {"r2SCAN": 0.14}}, {"relaxed_in": "r2SCAN", "place": "the third atomic layer of Si", "sort": "in place of Si", "height_over_the_boundary_A": -3.1, "neighbours": "4 Si at 2.36 to 2.44 Å", "replaces_atom": 9, "counts_as_the_interface": true, "energy_eV": {"r2SCAN": 0.02, "HSE06": 0.02}, "potential_step_eV": {"r2SCAN": 0.43, "HSE06": 0.4}}, {"relaxed_in": "r2SCAN", "place": "the third atomic layer of Si", "sort": "in place of Si", "height_over_the_boundary_A": -3.1, "neighbours": "4 Si at 2.37 to 2.44 Å", "replaces_atom": 12, "counts_as_the_interface": true, "energy_eV": {"r2SCAN": 0.0, "HSE06": 0.0}, "potential_step_eV": {"r2SCAN": 0.43, "HSE06": 0.4}}, {"relaxed_in": "r2SCAN", "place": "the second atomic layer of Si", "sort": "in place of Si", "height_over_the_boundary_A": -1.9, "neighbours": "4 Si at 2.36 to 2.44 Å", "replaces_atom": 8, "counts_as_the_interface": true, "energy_eV": {"r2SCAN": 0.09}, "potential_step_eV": {"r2SCAN": 0.24}}, {"relaxed_in": "r2SCAN", "place": "the second atomic layer of Si", "sort": "in place of Si", "height_over_the_boundary_A": -1.8, "neighbours": "4 Si at 2.37 to 2.47 Å", "replaces_atom": 6, "counts_as_the_interface": true, "energy_eV": {"r2SCAN": 0.03}, "potential_step_eV": {"r2SCAN": 0.23}}, {"relaxed_in": "r2SCAN", "place": "the first atomic layer of Si", "sort": "in place of Si", "height_over_the_boundary_A": -0.6, "neighbours": "1 O at 1.81 Å and 3 Si at 2.48 to 2.49 Å", "replaces_atom": 2, "counts_as_the_interface": true, "energy_eV": {"r2SCAN": 0.46}, "potential_step_eV": {"r2SCAN": 0.76}}, {"relaxed_in": "r2SCAN", "place": "the interior of SiO₂", "sort": "in place of Si", "height_over_the_boundary_A": 6.4, "neighbours": "4 O at 1.81 to 1.83 Å", "replaces_atom": 104, "moment_muB": {"r2SCAN": 0.5}, "counts_as_the_interface": false, "energy_eV": {"r2SCAN": 4.66}, "raises_the_upper_ends_levels_against_the_lowers_by_eV": {"r2SCAN": 2.7}}, {"relaxed_in": "r2SCAN", "place": "the interior of SiO₂", "sort": "in place of Si", "height_over_the_boundary_A": 6.4, "neighbours": "4 O at 1.80 to 1.82 Å", "replaces_atom": 101, "moment_muB": {"r2SCAN": 0.5}, "counts_as_the_interface": false, "energy_eV": {"r2SCAN": 4.63}, "raises_the_upper_ends_levels_against_the_lowers_by_eV": {"r2SCAN": 2.69}}, {"relaxed_in": "r2SCAN", "place": "the interior of SiO₂", "sort": "as an interstitial", "height_over_the_boundary_A": 7.6, "neighbours": "5 O at 2.64 to 3.04 Å", "moment_muB": {"r2SCAN": 0.7}, "counts_as_the_interface": false, "energy_eV": {"r2SCAN": 1.95}, "raises_the_upper_ends_levels_against_the_lowers_by_eV": {"r2SCAN": -1.79}}, {"relaxed_in": "r2SCAN", "place": "the interior of SiO₂", "sort": "as an interstitial", "height_over_the_boundary_A": 7.8, "neighbours": "4 O at 2.66 to 3.12 Å and 2 Si at 3.64 to 3.93 Å", "moment_muB": {"r2SCAN": 0.8}, "counts_as_the_interface": false, "energy_eV": {"r2SCAN": 1.85}, "raises_the_upper_ends_levels_against_the_lowers_by_eV": {"r2SCAN": -1.53}}], "change_in_an_electrons_potential_energy": {"about": "In r²SCAN, with the dopant on that lowest site: the median over the other atoms in slices of 4 Å, against the deep atoms of Si.", "height_over_the_boundary_A": [-29, -26, -22, -18, -14, -10, -6, -2, 2, 6, 10, 13], "eV": [-0.01, -0.01, 0.0, 0.01, 0.03, 0.1, 0.28, 0.43, 0.43, 0.43, 0.43, 0.43]}, "why_null": ["For r²SCAN's segregation energy from SiO₂, HSE06's segregation energy from SiO₂, r²SCAN's partition energy, HSE06's partition energy and the lower density's energy from SiO₂: inside SiO₂ the dopant trades charge with Si, so that its energy there is largely that of charging the slab, and depends on its depth."], "structures": {"about": "Cartesian positions in Å, both relaxed in r²SCAN. The doped one has the lowest site at the interface, and began from PET-MAD's relaxed structure. Atoms count from 1.", "cell": [[7.6995, 0.0, 0.0], [0.0, 7.6995, 0.0], [0.0, 0.0, 58.105]], "boundary_z": 36.54, "held_atoms": [81, 82, 83, 84, 85, 86, 87, 88, 89, 90, 91, 92, 93, 94, 95, 96, 98, 99, 109, 112, 116, 117, 118, 119, 120, 128, 148, 150, 154, 157], "clean": ["Si 3.830 1.263 35.809", "Si 3.922 6.500 35.862", "Si 7.615 1.590 35.903", "Si 0.097 6.150 36.073", "Si 5.727 1.867 34.569", "Si 5.851 5.806 34.713", "Si 1.895 1.874 34.628", "Si 1.983 5.842 34.683", "Si 5.769 3.874 33.346", "Si 5.833 7.651 33.209", "Si 1.900 7.689 33.209", "Si 1.948 3.868 33.367", "Si 3.854 3.864 31.965", "Si 3.865 7.675 31.903", "Si 0.016 7.686 31.830", "Si 0.014 3.861 31.989", "Si 3.871 1.935 30.589", "Si 3.849 5.754 30.554", "Si 0.018 1.961 30.566", "Si 0.008 5.734 30.543", "Si 5.786 1.942 29.212", "Si 5.777 5.752 29.196", "Si 1.948 1.938 29.214", "Si 1.933 5.751 29.187", "Si 5.779 3.843 27.824", "Si 5.786 0.001 27.861", "Si 1.934 0.001 27.857", "Si 1.942 3.838 27.823", "Si 3.860 3.843 26.462", "Si 3.860 0.000 26.494", "Si 0.009 0.000 26.492", "Si 0.010 3.842 26.474", "Si 3.859 1.914 25.115", "Si 3.860 5.779 25.120", "Si 0.007 1.916 25.118", "Si 0.010 5.775 25.125", "Si 5.783 1.917 23.755", "Si 5.785 5.775 23.761", "Si 1.932 1.917 23.757", "Si 1.933 5.776 23.761", "Si 5.782 3.848 22.401", "Si 5.784 7.695 22.393", "Si 1.931 7.696 22.394", "Si 1.932 3.848 22.402", "Si 3.857 3.848 21.040", "Si 3.857 7.696 21.035", "Si 0.007 7.696 21.033", "Si 0.007 3.848 21.040", "Si 3.856 1.923 19.677", "Si 3.856 5.771 19.675", "Si 0.006 1.924 19.676", "Si 0.006 5.770 19.675", "Si 5.780 1.924 18.315", "Si 5.780 5.772 18.315", "Si 1.931 1.924 18.315", "Si 1.931 5.772 18.314", "Si 5.779 3.848 16.953", "Si 5.779 7.698 16.955", "Si 1.930 7.698 16.955", "Si 1.930 3.848 16.953", "Si 3.854 3.848 15.593", "Si 3.854 7.698 15.594", "Si 0.004 7.698 15.594", "Si 0.004 3.848 15.593", "Si 3.853 1.923 14.232", "Si 3.853 5.774 14.233", "Si 0.003 1.923 14.233", "Si 0.003 5.774 14.233", "Si 5.778 1.924 12.872", "Si 5.778 5.774 12.872", "Si 1.928 1.924 12.872", "Si 1.928 5.774 12.872", "Si 5.777 3.849 11.512", "Si 5.777 7.699 11.512", "Si 1.927 7.699 11.512", "Si 1.927 3.849 11.512", "Si 3.851 3.850 10.153", "Si 3.851 7.699 10.153", "Si 0.002 7.699 10.153", "Si 0.002 3.850 10.153", "Si 3.850 1.925 8.796", "Si 3.850 5.775 8.796", "Si 0.000 1.925 8.796", "Si 0.000 5.775 8.796", "Si 5.775 1.925 7.435", "Si 5.775 5.775 7.435", "Si 1.925 1.925 7.435", "Si 1.925 5.775 7.435", "H 5.775 0.771 6.500", "H 5.775 3.079 6.500", "H 5.775 6.929 6.500", "H 5.775 4.621 6.500", "H 1.925 3.079 6.500", "H 1.925 0.771 6.500", "H 1.925 4.621 6.500", "H 1.925 6.929 6.500", "Si 1.109 3.950 45.165", "Si 5.437 2.076 50.558", "Si 6.949 4.697 50.034", "Si 6.083 6.039 40.873", "Si 1.454 1.525 43.105", "Si 0.910 3.079 47.998", "Si 0.794 5.236 39.064", "Si 4.507 4.910 42.997", "Si 0.337 2.248 38.774", "Si 6.511 1.343 41.305", "Si 6.026 1.675 47.496", "Si 2.618 6.668 44.415", "Si 4.145 6.074 49.707", "Si 3.233 1.539 38.738", "Si 3.758 6.263 38.941", "Si 2.687 3.305 50.398", "Si 4.495 6.831 46.813", "Si 5.667 4.126 45.659", "Si 3.756 2.657 41.415", "H 1.689 3.427 51.462", "H 5.934 0.977 51.385", "H 3.866 7.063 50.750", "H 0.195 5.395 50.906", "O 5.722 5.689 49.702", "O 1.626 0.108 43.859", "O 2.267 5.815 39.336", "O 0.057 1.557 42.300", "O 5.256 5.469 46.432", "O 1.645 3.619 46.664", "O 5.381 2.872 46.626", "O 0.824 3.659 39.358", "O 6.391 3.371 50.792", "O 7.639 1.843 47.582", "O 3.809 6.324 43.363", "O 2.680 1.639 42.053", "O 7.213 4.153 45.229", "O 4.766 4.022 44.323", "O 5.286 2.279 41.771", "O 5.909 5.144 42.211", "O 3.597 2.680 39.808", "O 7.659 0.040 36.420", "O 3.922 0.153 39.166", "O 1.478 2.738 44.167", "O 6.929 1.640 39.766", "O 3.807 1.986 37.297", "O 3.997 5.891 37.389", "O 3.793 6.695 48.260", "O 3.478 4.116 42.036", "O 7.508 5.894 40.150", "O 7.686 4.257 48.649", "O 0.274 5.459 37.543", "O 3.237 4.766 49.974", "O 4.905 5.593 39.848", "O 2.010 2.610 49.087", "O 5.631 0.280 46.811", "O 3.315 7.191 45.774", "O 7.456 2.463 37.278", "O 3.904 2.405 50.969", "O 5.945 7.550 41.372", "O 1.779 5.318 44.667", "O 5.423 1.689 48.990", "O 1.633 1.280 38.684"], "doped": ["Si 3.838 1.259 35.801", "Si 3.935 6.506 35.857", "Si 7.607 1.571 35.896", "Si 0.095 6.163 36.068", "Si 5.726 1.874 34.527", "Si 5.853 5.795 34.670", "Si 1.894 1.846 34.625", "Si 1.990 5.861 34.685", "Si 5.767 3.871 33.295", "Si 5.831 7.650 33.176", "Si 1.898 7.684 33.209", "Ga 1.937 3.867 33.392", "Si 3.855 3.860 31.880", "Si 3.856 7.673 31.868", "Si 0.023 7.682 31.798", "Si 0.005 3.857 31.895", "Si 3.873 1.927 30.537", "Si 3.854 5.757 30.502", "Si -0.001 1.949 30.512", "Si -0.010 5.740 30.487", "Si 5.780 1.921 29.137", "Si 5.771 5.770 29.120", "Si 1.941 1.931 29.162", "Si 1.927 5.755 29.136", "Si 5.771 3.841 27.773", "Si 5.774 0.000 27.774", "Si 1.928 0.000 27.799", "Si 1.936 3.837 27.776", "Si 3.852 3.842 26.407", "Si 3.846 -0.001 26.421", "Si 0.008 -0.001 26.425", "Si 0.005 3.841 26.420", "Si 3.849 1.917 25.052", "Si 3.850 5.774 25.058", "Si 0.003 1.919 25.057", "Si 0.005 5.771 25.064", "Si 5.777 1.919 23.696", "Si 5.779 5.773 23.701", "Si 1.925 1.921 23.693", "Si 1.926 5.772 23.697", "Si 5.776 3.847 22.338", "Si 5.777 7.695 22.334", "Si 1.925 7.695 22.332", "Si 1.925 3.847 22.334", "Si 3.852 3.848 20.975", "Si 3.851 7.696 20.973", "Si 0.001 7.696 20.971", "Si 0.000 3.848 20.973", "Si 3.851 1.922 19.612", "Si 3.851 5.771 19.610", "Si 0.000 1.923 19.610", "Si 0.000 5.771 19.609", "Si 5.775 1.923 18.248", "Si 5.775 5.772 18.247", "Si 1.926 1.923 18.249", "Si 1.926 5.772 18.248", "Si 5.775 3.848 16.885", "Si 5.775 7.698 16.885", "Si 1.926 7.698 16.886", "Si 1.926 3.847 16.885", "Si 3.850 3.848 15.523", "Si 3.850 7.698 15.523", "Si 0.001 7.698 15.524", "Si 0.001 3.848 15.523", "Si 3.850 1.924 14.161", "Si 3.850 5.773 14.161", "Si 0.000 1.924 14.161", "Si 0.001 5.773 14.161", "Si 5.775 1.924 12.799", "Si 5.775 5.774 12.799", "Si 1.925 1.924 12.799", "Si 1.925 5.774 12.799", "Si 5.775 3.849 11.438", "Si 5.775 7.699 11.438", "Si 1.925 7.699 11.438", "Si 1.925 3.849 11.438", "Si 3.850 3.850 10.077", "Si 3.850 7.700 10.077", "Si 0.000 7.700 10.077", "Si 0.000 3.850 10.077", "Si 3.850 1.925 8.718", "Si 3.850 5.775 8.718", "Si 0.000 1.925 8.718", "Si 0.000 5.775 8.718", "Si 5.775 1.925 7.357", "Si 5.775 5.775 7.357", "Si 1.925 1.925 7.357", "Si 1.925 5.775 7.357", "H 5.775 0.771 6.423", "H 5.775 3.079 6.423", "H 5.775 6.929 6.423", "H 5.775 4.621 6.423", "H 1.925 3.079 6.423", "H 1.925 0.771 6.423", "H 1.925 4.621 6.423", "H 1.925 6.929 6.423", "Si 1.114 3.947 45.161", "Si 5.437 2.076 50.558", "Si 6.949 4.697 50.034", "Si 6.096 6.037 40.865", "Si 1.467 1.525 43.097", "Si 0.911 3.080 47.997", "Si 0.803 5.233 39.046", "Si 4.518 4.908 42.990", "Si 0.348 2.248 38.749", "Si 6.530 1.343 41.288", "Si 6.027 1.673 47.496", "Si 2.625 6.665 44.410", "Si 4.145 6.074 49.707", "Si 3.248 1.540 38.720", "Si 3.773 6.262 38.928", "Si 2.687 3.305 50.398", "Si 4.499 6.828 46.811", "Si 5.672 4.123 45.655", "Si 3.770 2.654 41.404", "H 1.689 3.427 51.462", "H 5.934 0.977 51.385", "H 3.866 7.063 50.750", "H 0.195 5.395 50.906", "O 5.722 5.689 49.702", "O 1.635 0.106 43.852", "O 2.278 5.814 39.305", "O 0.075 1.559 42.284", "O 5.259 5.465 46.430", "O 1.648 3.617 46.663", "O 5.383 2.869 46.622", "O 0.837 3.655 39.339", "O 6.391 3.371 50.792", "O 7.640 1.843 47.582", "O 3.816 6.320 43.358", "O 2.699 1.637 42.051", "O 7.219 4.148 45.227", "O 4.774 4.019 44.317", "O 5.304 2.280 41.749", "O 5.921 5.146 42.207", "O 3.600 2.677 39.797", "O 7.544 0.032 36.442", "O 3.929 0.152 39.155", "O 1.486 2.737 44.162", "O 6.949 1.633 39.748", "O 3.839 1.988 37.286", "O 4.037 5.889 37.380", "O 3.795 6.692 48.258", "O 3.492 4.113 42.026", "O 7.520 5.887 40.139", "O 7.687 4.257 48.649", "O 0.274 5.453 37.528", "O 3.237 4.766 49.974", "O 4.913 5.593 39.846", "O 2.010 2.610 49.087", "O 5.634 0.277 46.812", "O 3.321 7.187 45.770", "O 7.457 2.470 37.256", "O 3.904 2.405 50.969", "O 5.964 7.550 41.361", "O 1.784 5.316 44.663", "O 5.423 1.689 48.990", "O 1.647 1.284 38.642"]}, "notes_on_the_results": {"warnings": ["In r²SCAN a site in the second atomic layer of Si is only 0.03 eV over the interface's lowest and gives a shift of +0.23 eV, so the shift hangs on which is taken.", "In r²SCAN a site in the second atomic layer of Si is only 0.09 eV over the interface's lowest and gives a shift of +0.24 eV, so the shift hangs on which is taken.", "The doped cell has a partly filled band. So its step includes the band bending in Si by any carriers that balance the dopant's charge, and isn't a change in the band offset."]}, "run_times": ["r²SCAN relaxation in our DFT code, 34 runs (158 to 159 atoms): 87 to 883 s each on 16 vCPUs (AMD EPYC).", "search of the dopant's sites with the learned potential PET-MAD (158 atoms): 467 s on 16 vCPUs (Intel Xeon).", "r²SCAN single point in our DFT code, 23 runs (2 to 158 atoms): 4 to 332 s each on 16 vCPUs (AMD EPYC, Intel Xeon).", "r²SCAN single point in our DFT code, 10 runs (158 to 632 atoms): 129 to 551 s each on 32 vCPUs (AMD EPYC).", "HSE06 single point in our DFT code, 5 runs (158 atoms): 96 to 267 s each on 16 vCPUs (AMD EPYC).", "HSE06 single point in our DFT code, 3 runs (158 atoms): 135 to 170 s each on 32 vCPUs (AMD EPYC).", "r²SCAN relaxation in our DFT code, 3 runs (632 atoms): 343 to 1,712 s each on 60 vCPUs (AMD EPYC, Intel Xeon).", "r²SCAN band edges of a bulk crystal in our DFT code, 2 runs (2 atoms): 4 to 5 s each on 16 vCPUs (AMD EPYC).", "HSE06 band edges of a bulk crystal in our DFT code (2 atoms): 6 s on 16 vCPUs (AMD EPYC)."]}